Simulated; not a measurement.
{"formula": "K2NaTlF6", "space_group": "Fm-3m", "property": "band gap under pressure", "method": {"name": "r²SCAN, from cells of slightly less and more volume with the shape and atoms relaxed, at 0 K", "program": "dft", "known_error": "In our tests of r²SCAN on nine mostly stiff crystals without moments, the gap's dE/d ln V was on average 1.0 eV from the measured one and its dE/dP 7 meV per GPa, though a soft crystal's error per GPa can be many times that."}, "notes": ["The slopes leave out spin–orbit coupling, which can change them.", "The remaining notes are on the crystal's structure and ground state.", "A real form can lie above another if it is made at high pressure or temperature. DFT can also misrank two forms, as r²SCAN puts rutile above anatase, and hcp Co above bcc.", "The gap of a halide in r²SCAN is typically 25 to 35% too narrow, by our tests."], "values": {"gap_slope_with_pressure_meV_per_GPa": 53.5, "gap_slope_with_log_volume_eV": -2.33, "least_direct_gap_slope_with_log_volume_eV": -2.33, "hydrostatic_bulk_modulus_GPa": 43.6}, "structure": {"cell": {"a": 8.694}, "sites": [["K", "8c", 0.25, 0.25, 0.25], ["Na", "4a", 0, 0, 0], ["Tl", "4b", 0.5, 0.5, 0.5], ["F", "24e", 0.2525, 0, 0]], "relaxed_in": "r²SCAN", "starting_structure": "a calculated one from the Materials Project"}, "ground_state": {"method": "r²SCAN", "program": "dft", "energy_above_hull_meV_per_atom": 21, "band_gap_eV": 4.42, "band_gap_with_spin_orbit_eV": 4.4, "magnetic_order": "none"}, "notes_on_the_results": {"notes": ["With 2% less and more volume (steps of 0.02 in ln V), and the shape and atoms relaxed, the pressure changes by +0.92 and −0.82 GPa, which is a bulk modulus of 43.6 GPa.", "The r²SCAN gap changes by +48 meV when squeezed and by −45 meV when stretched, so dE/d ln V is −2.33 eV and dE/dP is 53.5 meV per GPa.", "The gap stays direct, so the least direct gap has nearly the same slope.", "The remaining notes are on the crystal's structure and ground state.", "Another structure of this formula, one from Alexandria in space group P2_1/c, lies 21 meV per atom below the crystal."]}, "run_times": {"this_property": ["r²SCAN relaxation in a fixed cell, 3 runs (10 atoms, 6×6×6 k-mesh): from 9 s (1 step) to 13 s (3 steps) on 4 vCPUs (AMD EPYC), summing to 34 s.", "r²SCAN single point with band energies, 3 runs (10 atoms, 4×4×4 k-mesh, bands at 22 k-points): 7 to 8 s each on 4 vCPUs (AMD EPYC), summing to 23 s.", "Together these used 3.8 vCPU-minutes."]}}